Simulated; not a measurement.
{"film": "amorphous Y₂Si₂O₇", "guest": "Y", "method": "Plane-wave PAW DFT in our DFT code, at Γ, in fixed periodic cells with one added atom of the guest. Many starts were proposed by a learned potential, and r²SCAN found every structure here, with a cutoff of 330 eV, coarse grids and a held total spin. Energies are single points at those structures, with a free spin and the program's search for lower electronic states, in r²SCAN, r²SCAN+rVV10 and PBEsol at 570 eV, and in HSE06 and DD-PBE0 at 510 eV. (The cutoffs are smooth, and the program's warnings quote their upper ends, 10% higher.) Another method may prefer another site, spin or path than r²SCAN's. DD-PBE0 is PBE0 with 1/ε∞ of exact exchange, here 0.32. A full shell with a wide gap was tested for a magnetic state only in r²SCAN. There is no spin–orbit coupling, and no thermal or zero-point term. A cell's highest filled and lowest empty Kohn–Sham levels are given where they lie at the guest, shifted for its images, which can put them outside the gap.", "cells": "The film is modelled by 5 periodic cells, with no surface, which were chosen from 8 for a low energy and a wide gap. They were quenched from the melt, with springs to keep hot anions from pairing: 5 by the learned potential NEP89, under 1 GPa, at a median of about 9 K/ps. The learned potential PET-MAD-S 1.6 then annealed each briefly and kept whichever of 210 or more local disturbances lowered it, and r²SCAN+rVV10 relaxed it to zero stress. This record uses 2 of them.", "check_against_measurements": "We found no measured energy of solution or charge level to check these against. Ten ions' bonds in silica, two silicate glasses and As₂Se₃ were a mean of 3.7% from those in X-ray absorption, and mostly too long, which missed our mark of 3%. The measured ions have compensating charges nearby, which these lack, and six are in a glass of another composition.", "known_errors": "Cells scatter by a median 0.14 eV, and in 10 trials another seed's first search moved the stablest energy by a mean of 0.15 eV (each about 6% of a typical one), and at worst by 0.65 eV. In cells four times as large, 9 energies at charge +1 moved by a mean of 0.02 eV (about 1%), 16 at +2 by 0.10 eV (2%), and 10 at higher charges by 0.25 eV (5%), and at worst by 0.53 eV. About a tenth of charged sites have a potential that is centred away from the guest, and can be further off. VASP's r²SCAN, at the same structures, differed from 21 energies of solution by a mean of 0.04 eV (1.5%). A search twice as hard found a site over 0.1 eV lower for 16 of 81 charges, and ended that much higher for 3. Real films have rarer and deeper sites, and other defects, than a few small cells do, and their density may differ.", "film_alone": {"atoms_in_a_cell": {"O": 70, "Si": 20, "Y": 20}, "density_g_per_cm3": 4.04, "r²SCAN_permittivity_at_Γ_as_a_median_of_three_cells": {"static": 10.99, "optical": 3.09}, "gap_at_Γ_eV": {"r²SCAN": 4.9, "r²SCAN+rVV10": 4.79, "PBEsol": 4.26, "HSE06": 6.02, "DD-PBE0": 7.46}}, "definitions": "An energy of solution is that of moving one atom from its own crystal (hcp Y, relaxed in each semilocal method on a dense mesh), or from the vacuum, to the lowest site found in a cell. Any electrons go to or from the middle of that method's gap. A real contact sets another Fermi level, and each eV higher adds the charge × 1 eV, so a negative energy needn't mean that the metal dissolves. A charge is the whole cell's, and needn't be the guest's oxidation state. Its images are corrected by Kumagai and Oba's scheme. Charges from 0 to +3 were tried. A learned potential relaxed over 100 starts in a cell, in its voids and its bonds, and at each charge r²SCAN relaxed the lowest few and some others. In cell 1 r²SCAN also started from low sites found there for Ir, Pt and V. The guest replaces no atom, so a slow reaction with the film could end lower. A charge has values only if r²SCAN leaves no loose electron, hole or spin in the film in at least half of the cells, though the film's own bonds may take up or give a pair of electrons. A level under 0 or over the gap lies in a band. Two of the film's atoms count as bonded up to 0.33 Å over their covalent radii's sum, unless both are Si, Ge, B or P and they share two or more N, O or C neighbours. A bond is listed as broken or made only if their distance also changes by over 0.5 Å, and a metal's contacts with metals, Si or Ge aren't listed.", "stablest_charge_at_mid-gap": {"r²SCAN": "+3", "r²SCAN+rVV10": "+3", "PBEsol": "+3", "HSE06": "+3", "DD-PBE0": "+3"}, "its_mean_energy_of_solution_eV": {"from_its_crystal": {"r²SCAN": -5.06, "r²SCAN+rVV10": -5.42, "PBEsol": -4.76}, "from_the_free_atom": {"r²SCAN": -9.17, "r²SCAN+rVV10": -9.75, "PBEsol": -9.38, "HSE06": -9.58, "DD-PBE0": -10.06}}, "references'_moments_μB": {"the_free_atom": 1.0, "an_atom_of_its_crystal": {"r²SCAN": 0.7, "r²SCAN+rVV10": 0.6, "PBEsol": 0.0}}, "mean_charge_levels_over_the_valence_edge_eV": {"r²SCAN": {"+3/+1": 3.66}, "r²SCAN+rVV10": {"+3/+1": 3.64}, "PBEsol": {"+3/+1": 3.23}, "HSE06": {"+3/+1": 4.47}, "DD-PBE0": {"+3/+1": 5.33}}, "methods_agree_on": {"the_stablest_charge": true, "the_sign_from_its_crystal": true, "the_sign_from_the_free_atom": true}, "by_charge": {"+1": {"mean_from_its_crystal_eV": {"r²SCAN": -2.64, "r²SCAN+rVV10": -2.93, "PBEsol": -2.57}, "mean_from_the_free_atom_eV": {"r²SCAN": -6.75, "r²SCAN+rVV10": -7.26, "PBEsol": -7.18, "HSE06": -6.66, "DD-PBE0": -6.86}, "r²SCAN_lowest_sites": {"cell 1": {"from_its_crystal_eV": -2.46, "charge_correction_in_that_eV": 0.19, "film's_bonds_changed": {"broken": {"Y–O": 8, "Si–O": 1}, "made": {"Y–O": 10}}, "neighbours_Å": "O 2.07, O 2.12, O 2.31, O 2.42, O 2.71, O 2.98", "guest's_Bader_charge_e": 2.25, "cell's_moment_μB": 0, "highest_filled_level": {"over_the_film's_valence_edge_eV": 1.75, "share_on_the_guest": 0.0}, "atoms_within_3.6_Å_of_the_guest_xyz": "O 2.00 -0.03 -0.53; O 0.35 1.64 1.29; O -1.77 1.27 -0.78; O 0.17 -0.95 2.22; O -2.27 0.19 1.46; O 0.55 -2.89 0.49; Si -0.34 -2.42 1.81; Si -2.73 1.41 0.51; O 0.27 1.13 -3.01; Si 0.86 3.13 0.67; O -1.89 -2.50 1.44; Y -1.09 1.37 3.06"}, "cell 2": {"from_its_crystal_eV": -2.82, "charge_correction_in_that_eV": 0.15, "film's_bonds_changed": {"broken": {"Y–O": 9, "Si–O": 2}, "made": {"Y–O": 13, "Si–O": 1}}, "neighbours_Å": "O 2.17, O 2.26, O 2.26, O 2.34, O 2.35, O 2.53, O 2.62", "guest's_Bader_charge_e": 2.27, "cell's_moment_μB": 0, "atoms_within_3.6_Å_of_the_guest_xyz": "O 0.83 0.77 1.85; O 0.57 1.31 -1.75; O -1.61 -0.58 1.47; O -1.45 -1.27 -1.33; O 1.21 -1.58 1.25; O 1.07 -1.63 -1.62; O -1.16 2.34 -0.16; Si -0.32 -2.48 -1.45; Si 0.20 2.74 -1.06; Si 1.71 -0.51 2.46; O 1.27 3.00 0.15; O -0.22 -3.32 -0.07; Y -0.83 -2.52 2.18; O -3.37 0.89 -0.31"}}}, "+3": {"mean_from_its_crystal_eV": {"r²SCAN": -5.06, "r²SCAN+rVV10": -5.42, "PBEsol": -4.76}, "mean_from_the_free_atom_eV": {"r²SCAN": -9.17, "r²SCAN+rVV10": -9.75, "PBEsol": -9.38, "HSE06": -9.58, "DD-PBE0": -10.06}, "r²SCAN_lowest_sites": {"cell 1": {"from_its_crystal_eV": -5.03, "charge_correction_in_that_eV": 1.4, "film's_bonds_changed": {"broken": {"Y–O": 9, "Si–O": 1}, "made": {"Y–O": 5, "Si–O": 1}}, "neighbours_Å": "O 2.11, O 2.22, O 2.23, O 2.31, O 2.33, O 2.59", "guest's_Bader_charge_e": 2.23, "cell's_moment_μB": 0, "atoms_within_3.6_Å_of_the_guest_xyz": "O 2.02 0.29 -0.54; O -0.42 0.45 -2.14; O -0.61 -1.06 1.86; O 0.98 -2.08 -0.26; O 0.13 2.33 0.02; O -2.24 1.25 0.35; Si -1.47 2.60 -0.13; O 2.46 0.09 2.14; Y -2.49 0.24 2.36; Y 2.30 2.46 -0.77; Si 0.62 -3.09 -1.49; Y 3.10 -1.51 0.63; Si -1.08 1.74 -2.84; O -0.64 1.22 3.22; Y -1.37 -3.14 1.00; Y 2.46 -0.63 -2.52"}, "cell 2": {"from_its_crystal_eV": -5.09, "charge_correction_in_that_eV": 0.88, "film's_bonds_changed": {"broken": {"Y–O": 36, "Si–O": 2}, "made": {"Y–O": 42, "Si–O": 2}}, "neighbours_Å": "O 2.18, O 2.21, O 2.32, O 2.46, O 2.48, O 2.56, O 2.82, O 2.97", "guest's_Bader_charge_e": 2.29, "cell's_moment_μB": 0, "atoms_within_3.6_Å_of_the_guest_xyz": "O -0.62 -0.70 1.97; O -1.95 -0.98 -0.34; O 0.31 -2.28 -0.26; O 1.20 2.04 -0.67; O 0.95 -0.72 -2.17; O -2.03 1.52 0.37; O 1.50 1.47 1.87; O 2.94 0.42 -0.03; Si -2.98 0.16 0.10; Si 1.19 -2.26 -1.61; Si 2.34 1.87 0.51; Y -1.57 -3.10 0.60; Si -0.95 -0.15 3.44"}}}}, "charges_with_no_value": {"0": "In r²SCAN an electron lies in the film, away from the guest, in most or all of the cells.", "+2": "In r²SCAN an electron lies in the film, away from the guest, in most or all of the cells."}, "run_times": ["the guest's starting places, by geometry alone, 2 runs: 8 to 10 s each on 4 vCPUs (AMD EPYC 9755).", "relaxations with a learned potential, and not DFT, 16 runs (111 atoms): 8 to 39 s each on one shared H100.", "relaxations at each charge, in r²SCAN at the searches' cutoff, in our DFT code, 2 runs (111 atoms): 65 to 76 s each on one H100.", "relaxations at each charge, in r²SCAN at the searches' cutoff, in our DFT code, 4 runs (111 atoms): 141 to 962 s each on 4 vCPUs (AMD EPYC 9755).", "relaxations of the film with the guest taken out, in r²SCAN at the searches' cutoff, in our DFT code, 3 runs (110 atoms): 222 to 398 s each on 4 vCPUs (AMD EPYC 9755).", "single points in r²SCAN, with the search for lower states, in our DFT code, 3 runs (110 atoms): 186 to 239 s each on 8 vCPUs (AMD EPYC 9755).", "single points in r²SCAN, then r²SCAN+rVV10, then PBEsol, with the search for lower states, in our DFT code, 6 runs (110 to 111 atoms): 135 to 418 s each on 8 vCPUs (AMD EPYC 9755, Intel Xeon).", "single points in HSE06, then DD-PBE0, with the search for lower states, in our DFT code, 2 runs (110 atoms): 15 to 20 s each on one H200.", "single points in HSE06, then DD-PBE0, with the search for lower states, in our DFT code, 4 runs (111 atoms): 16 to 39 s each on one H100.", "the free atom in r²SCAN, in our DFT code (1 atoms): 145 s on 8 vCPUs (AMD EPYC).", "the free atom in r²SCAN+rVV10, in our DFT code (1 atoms): 207 s on 8 vCPUs (AMD EPYC).", "the free atom in PBEsol, in our DFT code (1 atoms): 84 s on 8 vCPUs (AMD EPYC).", "the free atom in HSE06, in our DFT code (1 atoms): 171 s on 8 vCPUs (AMD EPYC).", "the free atom in DD-PBE0, in our DFT code (1 atoms): 224 s on 8 vCPUs (AMD EPYC 9755).", "the guest's own crystal, relaxed in r²SCAN, in our DFT code (2 atoms): 64 s on 8 vCPUs (AMD EPYC).", "the guest's own crystal, relaxed in r²SCAN+rVV10, in our DFT code (2 atoms): 63 s on 8 vCPUs (AMD EPYC).", "the guest's own crystal, relaxed in PBEsol, in our DFT code (2 atoms): 26 s on 8 vCPUs (AMD EPYC)."]}